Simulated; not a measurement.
{"material": "amorphous SiO₂/largely crystalline HfO₂ with an oxide layer of 75% Hg and 25% Ta", "family": "dipole layers between amorphous silica and largely crystalline hafnia", "design": {"dopant": "Hg", "codopant": "Ta", "share": 25}, "added_cations_1e14_per_cm2": {"Hg": 5.44, "Ta": 1.81}, "method": "Learned potentials made this structure. NEP89 quenched the two films, and PET-MAD relaxed them, and then, with every mass set to 25 u, melted the middle of the stack at 5000 K, held it at 3200 K for 4.5 ps, cooled it to 1400 K in 9 ps and then to 100 K, and relaxed it. r²SCAN at 500 eV (PAW, Γ point, dipole correction) then relaxed it for up to 12 steps, towards 0.12 eV/Å. Atoms tagged 0 stayed where the potentials put them, and those tagged 2 moved as one body. The undoped stacks' and crystalline oxides' values were calculated beforehand in the DFT code, with the same PAW files. A threshold shift is the vacuum step of a blank, which is the same stack with a layer of HfO₂, less this stack's.", "check_against_measurements": "This method missed its check: for six elements, differences between mean shifts were 0.32 V off, where 0.25 was allowed and predicting no change gives 0.44. That supports a large change's direction, and not its size. The other quantities are unchecked. No measured shift was compared for Hg.", "limits": "There is no silicon channel, gate metal or fixed charge, and the layer was put at the interface by hand. The potentials have no explicit long-range electrostatics. PET-MAD's energies favour large dipoles more than r²SCAN's do, so it probably exaggerates differences between layers. The slab's free faces can set its gap. The melt's height is fixed by an assumed volume for each oxide, which the added thickness mostly repeats.", "note": "This is one small glass. Its step scatters from glass to glass by 0.6 to 1.2 V, depending on the layer, so only the mean of many is a prediction. A state's shares are as the DFT code divides it among the atoms, and another division would give other shares.", "zero_of_the_shifts": "The blank only adds HfO₂ to HfO₂, which should shift nothing, yet its vacuum step lies 0.26 ± 0.05 V from that of the stack with no layer, for an unknown cause. So the zero of these shifts is unsure by about that much, and those from the blank were mostly more negative than the measured ones.", "r2SCAN": {"vacuum_step_hafnia_less_silica_eV": -1.005, "slab_gap_eV": 2.828, "highest_filled_state_shares": {"Si": 0.02, "O": 0.79, "Hf": 0.0, "Hg": 0.17, "Ta": 0.01}, "lowest_empty_state_shares": {"Si": 0.02, "O": 0.49, "Hf": 0.06, "Hg": 0.43, "Ta": 0.01}, "threshold_shift_V": -0.236, "largest_force_left_eV_per_angstrom": 0.08, "dopants": {"Hg": {"effective_coordination_number": 2.47, "oxygen_bond_angstrom": 2.074, "share_of_its_oxygens_on_Si": 0.64, "share_of_its_oxygens_on_Hf": 0.29}, "Ta": {"effective_coordination_number": 3.91, "oxygen_bond_angstrom": 1.856, "share_of_its_oxygens_on_Si": 0.25, "share_of_its_oxygens_on_Hf": 0.62}}, "Si_O_Si_bridges": 39, "oxygens_on_one_Si": 18, "O_O_bonds": 0}, "structure_from_the_learned_potentials": {"cell_angstrom": [10.5, 10.5, 29.0], "elements": "Si Si O O O O Si Si O Si Si Si O O Si O O O O O Si Si Si O Si Si O O Si Si O Si O O O O O Si Si O O O O O O O O O O O Si O Si O O O Si O O O Si O O O O O O O O Si Si O O O O O Hf Hf Hf O O O Hf O O O O O Hf O Hf O Hf O O O O Hf O O Hf O Hf Hf Hf O O Hf Hf O Hf O O O O O Hf O O O O O Hf Hf Hf O Hf O Hf O O O O O O Hf O O O O O Hf O Hf O O Hg Hg Hg O O O O Hg O Ta Hg O O Hg O Ta O", "tags": "1110111010001000001010101001111100010000111001100100101001011110011001011121111112121222212121211222122211121122221211122121211222111122222211211111111111111111111", "positions_angstrom": [[0.33, 0.486, 10.868], [8.213, 1.047, 9.064], [1.586, 5.863, 9.523], [2.651, 1.291, 7.052], [0.09, 9.807, 11.952], [6.857, 6.714, 12.388], [3.961, 2.194, 17.676], [8.625, 1.405, 5.943], [0.05, 5.895, 11.687], [2.862, 2.906, 6.983], [1.826, 6.92, 8.335], [10.411, 3.842, 5.893], [6.546, 1.356, 15.729], [6.499, 3.457, 7.216], [7.624, 4.631, 7.26], [4.256, 3.054, 6.061], [7.015, 5.874, 6.436], [8.949, 10.359, 5.52], [3.426, 3.131, 18.923], [7.37, 8.236, 5.394], [2.627, 0.629, 15.551], [3.783, 0.12, 7.09], [2.407, 2.544, 11.622], [3.461, 9.398, 6.058], [6.237, 7.484, 11.031], [7.291, 8.768, 8.601], [8.755, 1.414, 7.586], [1.844, 3.917, 10.973], [0.676, 4.921, 10.556], [8.237, 3.925, 10.027], [3.741, 0.554, 14.356], [2.001, 5.01, 15.874], [2.096, 7.242, 5.189], [6.136, 8.044, 7.71], [7.091, 1.838, 5.456], [2.169, 6.641, 15.696], [9.135, 4.276, 6.806], [0.604, 6.722, 5.677], [6.324, 7.329, 6.247], [3.176, 3.6, 8.441], [1.014, 1.661, 11.781], [2.729, 9.803, 16.426], [7.654, 2.436, 9.691], [7.843, 4.937, 8.824], [9.776, 2.42, 5.311], [7.436, 7.937, 9.986], [1.567, 8.392, 8.921], [1.421, 3.504, 6.476], [3.222, 7.095, 7.512], [9.872, 4.019, 10.089], [3.409, 7.758, 6.034], [8.639, 8.682, 7.641], [6.826, 5.074, 12.659], [4.869, 7.239, 5.525], [2.918, 9.21, 11.002], [10.0, 7.893, 5.412], [8.78, 8.806, 5.993], [1.375, 0.29, 9.632], [7.026, 10.352, 8.848], [7.392, 4.356, 11.33], [3.763, 4.471, 13.534], [3.4, 4.474, 15.164], [5.377, 4.522, 13.18], [5.224, 0.85, 6.865], [3.758, 9.966, 8.551], [3.561, 1.851, 10.75], [3.062, 5.78, 12.942], [0.204, 5.249, 5.056], [0.657, 6.54, 7.294], [2.459, 9.611, 9.514], [5.748, 2.313, 6.344], [9.396, 0.654, 10.091], [3.956, 0.721, 18.344], [6.026, 2.302, 20.324], [7.945, 2.446, 23.939], [1.06, 0.658, 18.268], [7.472, 6.036, 17.598], [1.888, 4.414, 19.442], [4.508, 7.555, 19.72], [0.613, 4.534, 15.18], [6.156, 7.437, 18.592], [2.695, 5.951, 23.932], [10.415, 7.842, 19.779], [10.386, 2.449, 23.881], [7.876, 8.642, 16.788], [7.947, 5.945, 23.934], [2.688, 9.45, 23.936], [10.34, 7.702, 21.925], [9.091, 7.698, 23.511], [1.008, 6.064, 20.203], [6.504, 9.446, 22.411], [1.056, 2.685, 20.221], [9.092, 0.695, 23.513], [6.717, 4.976, 19.113], [7.617, 4.193, 22.122], [8.952, 9.491, 14.43], [5.986, 9.054, 14.622], [3.838, 0.697, 23.512], [5.09, 0.696, 21.927], [7.62, 0.694, 22.125], [7.579, 9.008, 18.711], [5.091, 7.695, 21.925], [3.838, 7.699, 23.508], [3.841, 4.198, 23.513], [10.333, 0.982, 19.702], [1.156, 9.426, 20.311], [8.767, 7.074, 18.795], [1.255, 5.951, 22.405], [5.181, 3.994, 19.68], [3.068, 2.025, 16.353], [6.505, 5.945, 22.41], [7.618, 7.697, 22.123], [5.09, 4.196, 21.928], [10.342, 0.697, 21.926], [3.806, 9.446, 20.029], [10.387, 5.95, 23.879], [2.365, 9.629, 18.446], [1.091, 0.745, 14.986], [9.07, 0.904, 16.626], [2.368, 7.702, 22.117], [2.37, 0.7, 22.12], [3.809, 5.549, 19.864], [6.504, 2.443, 22.412], [7.514, 2.017, 17.501], [1.252, 9.451, 22.406], [9.197, 9.602, 19.663], [5.258, 0.418, 19.86], [10.382, 9.451, 23.881], [1.255, 2.45, 22.408], [2.693, 2.45, 23.937], [8.804, 1.993, 19.011], [6.352, 9.305, 20.358], [9.2, 2.328, 14.323], [1.805, 4.688, 17.486], [5.129, 9.446, 23.879], [9.092, 4.195, 23.509], [5.135, 2.446, 23.885], [5.137, 5.95, 23.884], [7.94, 9.446, 23.944], [2.369, 4.199, 22.122], [3.4, 7.794, 18.164], [9.15, 4.227, 15.127], [10.341, 4.196, 21.923], [7.605, 7.996, 15.028], [6.335, 0.958, 12.88], [8.091, 4.001, 16.838], [3.245, 7.46, 11.93], [4.382, 4.899, 9.324], [0.153, 7.357, 16.342], [6.674, 0.312, 18.355], [6.29, 6.579, 15.973], [5.53, 8.794, 11.597], [8.873, 6.35, 15.78], [4.24, 7.076, 16.123], [0.798, 8.306, 18.072], [9.708, 0.664, 14.954], [0.027, 7.863, 11.711], [5.475, 2.846, 17.724], [5.204, 6.415, 10.37], [4.841, 0.28, 11.175], [7.916, 4.874, 13.803], [5.656, 0.404, 14.425], [3.088, 3.082, 13.022]]}, "structure_after_r2SCAN": {"cell_angstrom": [10.5, 10.5, 29.0], "elements": "Si Si O O O O Si Si O Si Si Si O O Si O O O O O Si Si Si O Si Si O O Si Si O Si O O O O O Si Si O O O O O O O O O O O Si O Si O O O Si O O O Si O O O O O O O O Si Si O O O O O Hf Hf Hf O O O Hf O O O O O Hf O Hf O Hf O O O O Hf O O Hf O Hf Hf Hf O O Hf Hf O Hf O O O O O Hf O O O O O Hf Hf Hf O Hf O Hf O O O O O O Hf O O O O O Hf O Hf O O Hg Hg Hg O O O O Hg O Ta Hg O O Hg O Ta O", "tags": "1110111010001000001010101001111100010000111001100100101001011110011001011121111112121222212121211222122211121122221211122121211222111122222211211111111111111111111", "positions_angstrom": [[0.365, 0.501, 10.849], [8.228, 1.031, 9.065], [1.619, 5.858, 9.517], [2.651, 1.291, 7.052], [0.164, 9.836, 11.959], [6.975, 6.649, 12.347], [4.51, 2.005, 17.686], [8.625, 1.405, 5.943], [0.146, 5.9, 11.712], [2.862, 2.906, 6.983], [1.826, 6.92, 8.335], [10.411, 3.842, 5.893], [7.089, 1.207, 15.65], [6.499, 3.457, 7.216], [7.624, 4.631, 7.26], [4.256, 3.054, 6.061], [7.015, 5.874, 6.436], [8.949, 10.359, 5.52], [3.995, 2.948, 18.934], [7.37, 8.236, 5.394], [3.123, 0.49, 15.554], [3.783, 0.12, 7.09], [2.469, 2.534, 11.614], [3.461, 9.398, 6.058], [6.286, 7.446, 11.055], [7.291, 8.768, 8.601], [8.755, 1.414, 7.586], [1.915, 3.919, 10.969], [0.735, 4.918, 10.561], [8.295, 3.918, 10.006], [4.221, 0.466, 14.336], [2.37, 4.864, 15.939], [2.096, 7.242, 5.189], [6.136, 8.044, 7.71], [7.091, 1.838, 5.456], [2.622, 6.48, 15.818], [9.135, 4.276, 6.806], [0.604, 6.722, 5.677], [6.324, 7.329, 6.247], [3.176, 3.6, 8.441], [1.048, 1.682, 11.759], [3.262, 9.651, 16.406], [7.703, 2.434, 9.676], [7.843, 4.937, 8.824], [9.776, 2.42, 5.311], [7.45, 7.937, 9.983], [1.568, 8.387, 8.928], [1.421, 3.504, 6.476], [3.222, 7.095, 7.512], [9.931, 4.042, 10.062], [3.409, 7.758, 6.034], [8.639, 8.682, 7.641], [6.985, 5.026, 12.679], [4.869, 7.239, 5.525], [2.948, 9.158, 11.006], [10.0, 7.893, 5.412], [8.78, 8.806, 5.993], [1.416, 0.281, 9.632], [7.026, 10.352, 8.848], [7.506, 4.311, 11.336], [3.933, 4.401, 13.525], [3.712, 4.293, 15.163], [5.534, 4.445, 13.148], [5.224, 0.85, 6.865], [3.758, 9.966, 8.551], [3.607, 1.792, 10.762], [3.228, 5.748, 13.022], [0.204, 5.249, 5.056], [0.657, 6.54, 7.294], [2.487, 9.588, 9.527], [5.748, 2.313, 6.344], [9.427, 0.625, 10.073], [4.533, 0.533, 18.351], [6.631, 2.11, 20.325], [8.562, 2.231, 23.942], [1.628, 0.441, 18.275], [7.987, 5.884, 17.581], [2.441, 4.194, 19.468], [5.08, 7.348, 19.731], [0.965, 4.456, 15.241], [6.76, 7.257, 18.654], [3.312, 5.736, 23.936], [11.016, 7.632, 19.773], [11.003, 2.234, 23.885], [8.394, 8.529, 16.79], [8.564, 5.73, 23.937], [3.305, 9.235, 23.939], [10.957, 7.486, 21.928], [9.708, 7.483, 23.514], [1.603, 5.866, 20.213], [7.121, 9.231, 22.414], [1.65, 2.452, 20.239], [9.709, 0.48, 23.517], [7.282, 4.767, 19.072], [8.234, 3.977, 22.125], [9.406, 9.378, 14.399], [6.452, 8.947, 14.583], [4.455, 0.482, 23.515], [5.708, 0.481, 21.93], [8.237, 0.478, 22.129], [8.172, 8.835, 18.731], [5.708, 7.48, 21.928], [4.456, 7.484, 23.512], [4.458, 3.983, 23.516], [10.911, 0.787, 19.694], [1.783, 9.176, 20.304], [9.361, 6.888, 18.74], [1.872, 5.736, 22.409], [5.762, 3.789, 19.68], [3.576, 1.858, 16.392], [7.122, 5.73, 22.414], [8.236, 7.482, 22.127], [5.708, 3.981, 21.932], [10.959, 0.482, 21.929], [4.425, 9.249, 20.033], [11.004, 5.735, 23.882], [2.97, 9.431, 18.442], [1.599, 0.62, 14.952], [9.614, 0.775, 16.505], [2.986, 7.486, 22.12], [2.987, 0.485, 22.123], [4.395, 5.347, 19.873], [7.121, 2.228, 22.415], [8.082, 1.834, 17.449], [1.869, 9.235, 22.409], [9.807, 9.4, 19.672], [5.862, 0.233, 19.855], [11.0, 9.235, 23.884], [1.872, 2.234, 22.411], [3.31, 2.235, 23.94], [9.414, 1.802, 18.93], [6.977, 9.148, 20.37], [9.673, 2.254, 14.229], [2.243, 4.46, 17.532], [5.746, 9.231, 23.882], [9.709, 3.979, 23.512], [5.752, 2.231, 23.888], [5.754, 5.735, 23.888], [8.557, 9.231, 23.947], [2.986, 3.984, 22.125], [3.995, 7.602, 18.174], [9.508, 4.146, 15.003], [10.958, 3.98, 21.926], [8.069, 7.915, 15.039], [6.699, 0.805, 12.756], [8.584, 3.859, 16.751], [3.314, 7.408, 11.948], [4.392, 4.895, 9.338], [0.544, 7.263, 16.386], [7.272, 0.14, 18.343], [6.752, 6.488, 16.023], [5.556, 8.734, 11.652], [9.337, 6.261, 15.662], [4.694, 6.835, 16.081], [1.39, 8.104, 18.057], [10.21, 0.569, 14.821], [0.121, 7.881, 11.717], [6.028, 2.649, 17.714], [5.224, 6.404, 10.382], [4.9, 0.252, 11.285], [8.097, 4.809, 13.808], [6.132, 0.288, 14.361], [3.174, 3.059, 12.996]]}, "run_times": ["melt and quench of 2 cells with the learned potential PET-MAD, 64 runs (163 atoms): 2,090 to 4,747 s each on 4 vCPUs (AMD EPYC, Intel Xeon).", "r²SCAN relaxation, 121 runs (163 atoms): 178 to 1,068 s each on 16 vCPUs (AMD EPYC, Intel Xeon).", "HSE06 single point, 3 runs (163 atoms): 569 to 988 s each on 16 vCPUs (AMD EPYC, Intel Xeon)."]}